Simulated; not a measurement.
{"material": "amorphous Ta₈₇Te₁₃ oxide", "family": "optical oxide films and glasses", "design": {"base": "Ta", "second": "Te", "second_percent": 13, "third": null, "third_percent": 0, "fourth": null, "fourth_percent": 0}, "nominal_atomic_percent": {"O": 70.89, "Ta": 25.33, "Te": 3.78}, "method": "One cell of this glass, which learned potentials quenched from the melt and DFT then relaxed. One cell's values scatter about the glass's. Springs kept the hot anions from pairing. So fast a quench leaves more disorder than a real glass has, and the composition may really crystallise or unmix. VASP then calculated the cells in r²SCAN+rVV10 at one k-point, without spin. A cell counts as relaxed if no force is over 0.15 eV/Å. A learned potential proposes how the ions follow a strain or a field, and directions in which it slides are pinned. That can leave one cell's modulus a fifth too high. The moduli are Voigt's averages, an upper bound. Neighbours are counted within 1.32 times the cation's usual distance to its three nearest anions, and their means are over the cations. The mean bond length averages each kind of bond's median. The formation energy is from the elements' crystals and molecules, whose runs had their own cutoff and k-meshes, with no correction. The electrons' responses are plain r²SCAN's. The spectrum is of independent electrons on a finer mesh, with the empty bands raised by HSE06's shift. Tauc's line is fitted where α is 30,000 to 200,000 per cm, and no gap is given where it ends well below the cells' lowest transitions. The index is at 633 nm, from ε∞ in a finite field, with that spectrum's dispersion.", "check_against_measurements": {"summary": "Against measurements on dense films and bulk glasses of oxides and oxynitrides, this method's mean error, and its root-mean-square error in a change, were: density 1% low and 5% (45 cases); Young's modulus 18% low and 21% (29 cases); index 1% high and 3% (34 cases); dielectric constant κ 3% low and 37% (76 cases); Tauc gap 13% low and 23% (31 cases, and 1 with no value). Over amorphous materials of all sorts, they were 1% high and 2% for 50 bond lengths, and 1% high and 13% for 53 coordination numbers. No formation energy or thermal conductivity was compared.", "properties": {"density": {"bar": "met", "least_change_taken_as_resolved": "12%"}, "Young's modulus": {"bar": "missed, with an error in a change of 21% (23% among films), against a bar of 11% and 64% for predicting no change", "least_change_taken_as_resolved": "26%"}, "refractive index": {"bar": "missed, with an error in a change of 4.1% among films, against a bar of 3.5% and 19% for predicting no change", "least_change_taken_as_resolved": "7%"}, "dielectric constant κ": {"bar": "missed, with an error in a change of 37% (45% among films), against a bar of 15% and 90% for predicting no change", "least_change_taken_as_resolved": "57%"}, "Tauc gap": {"bar": "missed, with an error in a change of 23%, against a bar of 9% and 39% for predicting no change", "least_change_taken_as_resolved": "26%"}, "mean bond length": {"bar": "missed, with an error in a change of 2.7% among films, against a bar of 2% and 22% for predicting no change", "least_change_taken_as_resolved": "4%"}, "mean coordination number": {"bar": "missed, with an error in a change of 13% (15% among films), against a bar of 10% and 69% for predicting no change", "least_change_taken_as_resolved": "17%"}}}, "atoms_in_the_cell": {"O": 73, "Ta": 26, "Te": 4}, "density_g_per_cm3": 6.942, "youngs_modulus_gpa": 82.612, "mean_coordination": 5.467, "mean_bond_length_angstrom": 1.952, "formation_energy_ev_per_atom": -2.8, "static_dielectric_constant": 18.519, "refractive_index": 2.08, "tauc_gap_ev": 4.242, "bulk_modulus_gpa": 59.381, "shear_modulus_gpa": 32.572, "electronic_dielectric_constant": 4.135, "hse06_gap_between_levels_at_gamma_ev": 4.31, "failures": [], "structure_from_the_learned_potential": {"cubic_cell_side_angstrom": 11.588, "positions_angstrom": {"O": [[6.13, 3.579, 7.322], [8.95, 9.192, 10.726], [1.345, 6.977, 9.72], [1.256, 3.409, 4.176], [4.273, 7.431, 5.517], [0.029, 1.791, 9.959], [2.172, 0.677, 5.13], [0.052, 5.613, 5.251], [1.739, 1.96, 2.107], [5.515, 10.126, 9.854], [3.457, 2.146, 10.475], [1.688, 10.076, 3.954], [5.335, 9.149, 7.367], [5.138, 8.291, 0.036], [7.789, 4.384, 5.115], [10.509, 3.232, 5.388], [7.545, 10.95, 6.582], [11.559, 9.458, 9.268], [8.669, 1.617, 3.847], [5.933, 0.438, 4.105], [9.613, 10.967, 8.302], [9.47, 6.051, 6.719], [2.504, 4.542, 6.216], [10.153, 2.683, 0.651], [4.325, 5.55, 7.773], [6.663, 6.498, 6.742], [1.613, 10.028, 6.975], [10.152, 9.843, 2.06], [5.972, 7.233, 9.361], [5.309, 9.691, 2.626], [8.208, 4.706, 0.083], [9.846, 6.571, 1.211], [1.419, 10.764, 1.629], [4.243, 2.398, 5.359], [2.067, 0.605, 8.495], [6.754, 0.903, 8.738], [3.68, 0.36, 3.086], [6.99, 9.799, 0.558], [7.583, 5.069, 8.955], [11.024, 0.138, 6.216], [9.234, 10.625, 4.465], [6.113, 3.345, 10.218], [5.202, 2.172, 1.32], [10.896, 5.012, 10.673], [0.9, 8.117, 5.269], [7.625, 9.322, 8.689], [3.86, 10.213, 5.281], [7.299, 7.181, 11.541], [5.24, 5.12, 0.015], [4.978, 0.221, 6.92], [0.173, 4.709, 7.869], [5.463, 6.818, 2.625], [2.966, 7.992, 7.394], [9.861, 7.172, 9.17], [8.774, 2.374, 9.922], [2.741, 9.557, 9.72], [0.298, 4.627, 1.624], [0.313, 7.887, 2.221], [3.041, 3.942, 0.901], [7.958, 8.2, 2.561], [9.949, 7.627, 4.227], [0.979, 2.293, 6.992], [11.238, 0.575, 3.311], [0.24, 7.387, 7.577], [2.766, 8.722, 0.769], [2.966, 7.964, 3.585], [9.47, 4.275, 2.692], [4.125, 11.23, 0.549], [9.784, 8.87, 6.786], [4.948, 4.944, 4.963], [3.608, 2.784, 7.961], [8.571, 3.265, 7.476], [2.836, 5.326, 3.143]], "Ta": [[4.229, 6.289, 3.93], [0.758, 3.952, 5.951], [9.104, 3.368, 4.256], [3.938, 9.681, 11.155], [1.789, 8.926, 2.367], [4.394, 0.536, 5.134], [1.212, 0.349, 6.727], [1.552, 0.345, 3.05], [9.881, 8.017, 2.422], [9.406, 10.664, 6.43], [6.192, 10.727, 7.912], [9.701, 9.11, 9.042], [10.032, 4.687, 0.806], [6.286, 8.379, 1.758], [1.556, 8.565, 8.597], [1.78, 3.888, 2.382], [7.961, 5.025, 6.95], [5.158, 7.2, 7.574], [4.34, 3.905, 6.604], [11.389, 6.005, 9.129], [6.83, 5.498, 10.672], [7.24, 2.687, 8.783], [2.728, 8.784, 5.508], [4.541, 3.248, 0.005], [6.959, 8.832, 10.475], [10.94, 7.209, 5.834]], "Te": [[9.477, 11.57, 2.865], [2.09, 2.431, 9.075], [5.354, 0.137, 2.117], [10.082, 1.389, 10.857]]}}, "structure_relaxed_by_dft": {"cubic_cell_side_angstrom": 11.515, "positions_angstrom": {"O": [[6.092, 3.541, 7.283], [8.919, 9.129, 10.693], [1.328, 6.924, 9.684], [1.268, 3.328, 4.13], [4.282, 7.368, 5.498], [0.02, 1.703, 9.888], [2.169, 0.663, 5.098], [0.032, 5.562, 5.157], [1.72, 1.934, 2.006], [5.492, 10.093, 9.802], [3.482, 2.077, 10.404], [1.703, 10.003, 3.934], [5.285, 9.093, 7.359], [5.113, 8.25, 0.026], [7.71, 4.345, 5.079], [10.448, 3.178, 5.355], [7.466, 10.889, 6.513], [11.505, 9.446, 9.237], [8.574, 1.563, 3.828], [5.902, 0.468, 4.062], [9.551, 10.923, 8.243], [9.425, 6.011, 6.679], [2.498, 4.566, 6.138], [10.114, 2.621, 0.667], [4.295, 5.501, 7.796], [6.626, 6.471, 6.693], [1.616, 9.933, 6.934], [10.147, 9.812, 1.992], [5.974, 7.175, 9.327], [5.222, 9.662, 2.602], [8.121, 4.671, 0.087], [9.752, 6.525, 1.199], [1.38, 10.682, 1.617], [4.196, 2.406, 5.321], [2.062, 0.572, 8.472], [6.735, 0.893, 8.725], [3.659, 0.39, 3.06], [6.936, 9.789, 0.567], [7.549, 5.017, 8.894], [10.963, 0.136, 6.149], [9.188, 10.525, 4.4], [6.06, 3.37, 10.163], [5.143, 2.216, 1.396], [10.794, 4.935, 10.582], [0.913, 8.049, 5.223], [7.595, 9.275, 8.639], [3.875, 10.144, 5.256], [7.255, 7.144, 0.012], [5.159, 5.122, 0.037], [4.91, 0.252, 6.914], [0.19, 4.668, 7.782], [5.484, 6.749, 2.608], [2.966, 7.902, 7.363], [9.793, 7.132, 9.128], [8.737, 2.376, 9.896], [2.754, 9.492, 9.648], [0.262, 4.631, 1.621], [0.31, 7.788, 2.217], [2.935, 3.941, 0.783], [7.907, 8.255, 2.569], [9.869, 7.591, 4.189], [1.004, 2.274, 6.966], [11.146, 0.594, 3.275], [0.241, 7.344, 7.528], [2.775, 8.669, 0.776], [2.985, 7.882, 3.567], [9.37, 4.217, 2.666], [4.08, 11.235, 0.54], [9.715, 8.81, 6.746], [4.966, 4.905, 4.949], [3.557, 2.761, 7.917], [8.541, 3.217, 7.414], [2.864, 5.24, 3.094]], "Ta": [[4.234, 6.228, 3.892], [0.746, 3.92, 5.89], [9.022, 3.313, 4.232], [3.922, 9.663, 11.095], [1.778, 8.846, 2.359], [4.364, 0.546, 5.101], [1.209, 0.343, 6.701], [1.543, 0.358, 3.019], [9.819, 7.99, 2.378], [9.333, 10.6, 6.368], [6.141, 10.691, 7.879], [9.651, 9.071, 8.992], [9.931, 4.634, 0.793], [6.233, 8.349, 1.763], [1.54, 8.51, 8.549], [1.749, 3.855, 2.323], [7.902, 4.987, 6.9], [5.108, 7.159, 7.519], [4.297, 3.901, 6.568], [11.311, 5.951, 9.062], [6.74, 5.488, 10.598], [7.219, 2.687, 8.737], [2.737, 8.717, 5.478], [4.502, 3.238, 0.013], [6.935, 8.783, 10.434], [10.86, 7.16, 5.777]], "Te": [[9.407, 11.493, 2.817], [2.087, 2.389, 9.057], [5.327, 0.184, 2.087], [10.012, 1.336, 10.801]]}}, "run_times": ["melt and quench on the learned potential PET-MAD-S 1.6 (with VASP's single points, to correct its pressure), 6 runs (100 to 103 atoms): 7,101 to 8,762 s each on 4 vCPUs (AMD EPYC).", "r²SCAN+rVV10 relaxation in VASP, 6 runs (100 to 103 atoms): 614 to 2,279 s each on 16 vCPUs (AMD EPYC).", "r²SCAN response to a field in VASP, 4 runs (103 atoms): 1,470 to 2,846 s each on 16 vCPUs (AMD EPYC, Intel Xeon).", "r²SCAN response to a field in VASP (again, by damped steps, as the Born charges had missed their sum rule), 2 runs (103 atoms): 2,002 to 4,770 s each on 16 vCPUs (AMD EPYC, Intel Xeon).", "r²SCAN+rVV10 force constants in VASP, 4 runs (103 atoms): 467 to 2,067 s each on 16 vCPUs (AMD EPYC, Intel Xeon).", "r²SCAN+rVV10 elastic constants in VASP, 6 runs (100 to 103 atoms): 840 to 1,415 s each on 16 vCPUs (AMD EPYC, Intel Xeon).", "HSE06 levels in VASP, 4 runs (103 atoms): 321 to 440 s each on 16 vCPUs (AMD EPYC, Intel Xeon).", "r²SCAN optical spectrum in VASP, 4 runs (103 atoms): 964 to 1,613 s each on 16 vCPUs (AMD EPYC)."]}